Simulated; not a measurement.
{"formula": "YMgCuGa", "space_group": "F-43m", "property": "orbital make-up of the electronic states", "method": {"name": "r²SCAN, with Löwdin's projections of the states", "program": "our DFT code", "known_error": "In our tests on 61 crystals, our DFT code and VASP agreed within 0.05 eV on a centre and 1 point on a share nine times in ten, but another choice of orbitals often changes a share by 10 to 60% of itself, and typically moves a centre by 0.1 eV, or by 0.3 for an early metal's d and 0.7 for a metal's p."}, "notes": ["Our DFT code projects the states on free atoms' orbitals, made orthogonal by Löwdin's method, and our own script averages over energy, so counts and shares are approximate.", "A shell's centre is the mean energy of the middle 80% of its filled states, over all its element's atoms, and its marks are the means around their 10% and 90% points. Its count includes its share of the bonds, so a formally empty shell has one too.", "Energies are from the Fermi level, and states are counted down to −12 eV, or −17 for Y 4d, Ga 4s and Ga 4p. A shell may have gaps between its marks, so its centre is a mean and needn't be a level. Weight in a distant band can pull a mark far out, and the centre too.", "Densities of states are of both spins, and are converged to about 5%, except beside narrow peaks and in dips. Those at the Fermi level are averaged over about 0.1 eV, so beside a steep edge they take in its tail.", "The rest of the states lies in shells that aren't named, such as most elements' outer s, or in no orbital, as between the atoms. Most metals' empty p shells aren't projected on, so their neighbours' counts and shares take in part of that weight.", "The d shell of Y is wide enough to take in part of the neighbours' states, so its weight in the filled states and at the Fermi level can be too high."], "structure": {"cell": {"a": 6.726}, "sites": [["Y", "4a", 0, 0, 0], ["Mg", "4b", 0.5, 0.5, 0.5], ["Cu", "4c", 0.25, 0.25, 0.25], ["Ga", "4d", 0.75, 0.75, 0.75]], "relaxed_in": "r²SCAN", "starting_structure": "a calculated one from the Alexandria database"}, "values": {"filled_shells": {"Y 4d": {"electrons_per_atom": 2.6, "centre_eV": -2.38, "lower_mark_eV": -5.4, "upper_mark_eV": -0.6}, "Cu 3d": {"electrons_per_atom": 9.8, "centre_eV": -3.07, "lower_mark_eV": -3.4, "upper_mark_eV": -2.5}, "Ga 4s": {"electrons_per_atom": 1.3, "centre_eV": -6.61, "lower_mark_eV": -7.9, "upper_mark_eV": -3.2}, "Ga 4p": {"electrons_per_atom": 2.8, "centre_eV": -2.38, "lower_mark_eV": -4.7, "upper_mark_eV": -0.7}}, "states_at_the_fermi_level_per_eV_per_atom": 0.31, "mean_states_per_eV_per_atom_in_ranges_from_the_fermi_level": {"−1.5 to 0 eV": 0.46, "−0.3 to 0 eV": 0.27, "0 to 0.3 eV": 0.43, "0 to 1.5 eV": 0.33}, "shares_at_the_fermi_level_percent": {"Y 4d": 43, "Ga 4p": 28, "Cu 3d": 5, "Ga 4s": 1, "the rest": 22}, "states_at_the_fermi_level_per_eV_per_atom_of_its_element": {"Y 4d": 0.54, "Cu 3d": 0.068, "Ga 4s": 0.013, "Ga 4p": 0.36}}, "ground_state": {"method": "r²SCAN", "program": "our DFT code", "energy_above_hull_meV_per_atom": 87, "magnetic_order": "none"}, "notes_on_the_results": {"notes": ["Within 1.5 eV of the Fermi level the density of states, per eV and atom and averaged over about 0.1 eV, is highest (0.77) at the lower end of that range. Within 1.5 eV of the Fermi level it is lowest (0.17) at +0.55 eV."]}, "run_times": {"this_property": ["Our DFT code, r²SCAN single point with density of states (4 atoms, 9×9×9 k-mesh, 17×17×17 k-mesh for the density of states): 17 s on 4 vCPUs (AMD EPYC)."]}}